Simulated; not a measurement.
{"formula": "FeNi2Ir", "space_group": "P4/mmm", "property": "magnetic ground state among collinear orders", "method": {"name": "r²SCAN", "program": "dft", "known_error": "On metals of V to Ni other than oxides and halides in our tests, it told rightly whether a magnet has a net moment or is an antiferromagnet in 82 of 96, made strong magnets' net moments 14% too large on average, and gave moments to 13 of 22 that have no magnetic order. Its competing phases and elements may have used any of our builds. Put on one zero, their energies agreed within 0.13 meV per atom in nine of ten, but about one magnetic run in fifty ended in another state."}, "notes": ["The moments are spins alone, and a site's is that within a sphere whose radius is about 0.4 of its atom's shortest bond.", "The values with spin–orbit coupling rest on a further run, with no atom moved and the spins started along c. All the others leave it out.", "The polarisation is averaged over about 0.1 eV.", "Moments that are too large can reverse the polarisation's sign, as they do in iron.", "r²SCAN puts the magnetic metals Cr, Fe and Co too low in energy beside many of their compounds, so one that has been made can seem unstable, most of all where that element is among its competing phases.", "In our tests r²SCAN made most magnetic metals' net moments too large, a few by over half. A weak moment can be several times too large, and even a large one may not be real."], "caution": "Some of these results are doubtful; see the notes after them.", "structure": {"cell": {"a": 3.606, "c": 3.689}, "sites": [["Fe", "1a", 0, 0, 0], ["Ni", "2e", 0, 0.5, 0.5], ["Ir", "1c", 0.5, 0.5, 0]], "relaxed_in": "r²SCAN", "starting_structure": "a calculated one from the Alexandria database"}, "values": {"magnetic_order": "ferromagnetic", "kind_of_order_is_decided_in_this_method": true, "net_moment_μB_per_formula_unit": 5.34, "magnetisation_T": 1.3, "site_moments_μB": {"Fe": 3.23, "Ni": 0.86, "Ir": 0.61}, "spin_polarisation_at_fermi_level_percent": 4, "with_spin_orbit": {"sizes_of_spin_moments_μB": {"Fe": 3.22, "Ni": 0.86, "Ir": 0.6}, "net_spin_moment_μB_per_formula_unit": 5.31}, "without_it_on_the_same_k_points": {"sizes_of_spin_moments_μB": {"Fe": 3.24, "Ni": 0.86, "Ir": 0.62}, "net_spin_moment_μB_per_formula_unit": 5.35}, "list_of_orders": [{"order": "parallel spins", "energy_meV_per_magnetic_atom": 0}, {"order": "spins opposed in 1/4 of the Fe–Fe pairs at 3.61 Å and none at 3.69 Å", "energy_meV_per_magnetic_atom": 43}, {"order": "spins opposed in half of the Fe–Fe pairs at 3.61 Å and all at 3.69 Å", "energy_meV_per_magnetic_atom": 68}, {"order": "spins opposed in half of the Fe–Fe pairs at 3.61 Å and none at 3.69 Å", "energy_meV_per_magnetic_atom": 77}, {"order": "spins opposed in all of the Fe–Fe pairs at 3.61 Å and none at 3.69 Å", "energy_meV_per_magnetic_atom": 110}]}, "ground_state": {"method": "r²SCAN", "program": "dft", "energy_above_hull_meV_per_atom": 9}, "notes_on_the_results": {"notes": ["By their coarse meshes of k-points, the list's energies can be several meV off.", "This is the lowest state found from nine collinear starts. The list's distances and energies, per Fe or Ni atom, are from rougher runs with fewer k-points, on the structure relaxed from parallel spins. With the two compared states relaxed and with the full k-points, the best other state of short period (spins opposed in half of the pairs at 3.61 Å and all at 3.69 Å) lies 65 meV per Fe or Ni atom higher. An order that turns over less often, as with two layers up and two down, or unevenly, as with one spin in four, lies closer to parallel spins, at +43 meV per Fe or Ni atom in the rougher runs, but isn't counted as the best other state. The list leaves out further states, from +82 up."]}}